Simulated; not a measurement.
{"formula": "ScRu2Ga", "space_group": "P4/mmm", "property": "optical response and colour of a metal", "method": {"name": "r²SCAN", "program": "dft", "known_error": "In our tests on 21 metals, its reflectance near 633 nm missed the measured one by 4 percentage points in the median, but by 19 to 28 in copper, TiN and AuAl₂, and in an earlier test by 38 in VN."}, "notes": ["The spectrum is that of independent particles, without local fields or spin–orbit coupling. The free electrons' damping isn't calculated, but taken as 0.1 eV. The transitions between bands are smeared by 0.1 eV, and their lifetimes, which would smooth peaks and dips, are left out.", "A reflectance is a flat surface's at normal incidence, and the colour is that of its mirror reflection in daylight. They and ε are means over polarisations. The film is free-standing and has that mean ε, and the sunlight is AM1.5G. The sphere is far smaller than the wavelength, and a value for a range is a mean over photon energy. The dip is the lowest clear local minimum from 390 to 750 nm, and its place is only rough.", "The lowest plasmon is taken as the first energy at which ε₁ rises through zero with an ε₂ under 2, or under 5 if that zero is sharp. The strongest peak of energy loss can lie far higher. Over 8 eV ε₁ often grazes zero, so the plasmon can be many eV wide, and another zero could have counted. Its energy hasn't been tested against measurement."], "values": {"unscreened_plasma_energy_of_free_electrons_eV": 5.94, "least_unscreened_plasma_energy_over_polarisations_eV": 5.46, "polarisation_of_plasmon_and_onset": "along c", "lowest_plasmon_eV": 14.61, "interband_onset_eV": null, "reflectance_percent": {"450 nm": 43, "550 nm": 42, "633 nm": 47, "650 nm": 49}, "permittivity_at_633_nm": {"ε1": 2.7, "ε2": 12}, "dip_in_reflectance": {"wavelength_nm": 560, "reflectance_percent": 42}, "interband_ε2": {"0.5 eV": 49, "0.75 eV": 18, "1 eV": 11, "1.25 eV": 10, "1.5 eV": 11, "2 eV": 12, "3 eV": 13, "5 eV": 10}, "colour_CIELAB": {"L*": 72, "a*": 1, "b*": 1, "C*": 1}, "sunlight_absorbed_by_an_opaque_piece_percent": 43, "daylight_through_a_10_nm_film_percent": 31, "width_of_hyperbolic_range_eV": 0.0, "absorption_of_a_small_sphere_in_water_um2_per_um3": {"400 to 700 nm": 15, "700 to 1350 nm": 7.7}, "mean_interband_ε2_from_800_to_2500_nm": 16}, "structure": {"cell": {"a": 3.15, "c": 6.033}, "sites": [["Sc", "1a", 0, 0, 0], ["Ru", "2h", 0.5, 0.5, 0.2712], ["Ga", "1b", 0, 0, 0.5]], "relaxed_in": "r²SCAN", "starting_structure": "a calculated one from the Open Quantum Materials Database"}, "ground_state": {"method": "r²SCAN", "program": "dft", "energy_above_hull_meV_per_atom": 50, "magnetic_order": "none"}, "notes_on_the_results": {"notes": ["The free electrons' plasma energy is 5.94 eV (5.5 across c and 6.8 along c). The plasmon is given for light polarised along c, where the crystal conducts best. That polarisation's ε₁ first rises through zero at 2.19 eV, but with an ε₂ of 6.2 that is too damped to count as a plasmon. The lowest zero that is sharp, or has little loss, is the plasmon at 14.61 eV.", "Up to 8 eV, the mean ε₂ of the transitions between bands has local peaks of 17 at 2.4 eV, 18 at 3.7 eV and 13 at 5.3 eV. For light polarised along c, the ε₂ of the transitions between bands is already over 1 at 0.3 eV, the lowest energy that is looked at, so no onset is given. A clear window, in which it stays under 1 just above the plasmon, is looked for only where the plasmon lies under 5 eV.", "At 633 nm, by axis, ε is 6.5 + 15i across c and −5.0 + 8.0i along c. Depending on the polarisation, it reflects 43% across c and 55% along c, a contrast of 12 points.", "Between 0.5 and 5 eV, a small sphere of it in water absorbs with its most prominent peak at 2.08 eV, where its cross-section for each volume is 17 μm² per μm³ and ε is −2.5 + 6.7i for the polarisation that absorbs most. By 5 eV that cross-section has risen further, to 46. The sphere's plasmon needs ε₁ near −3.5 and a small ε₂.", "From 1.36 eV to 2.19 eV, ε₁ is negative for one polarisation and positive for another, and that is the widest of several such stretches. But to count as hyperbolic it has to be larger in size than ε₂ in both, and no such range is 0.05 eV wide. Within that stretch it comes nearest at 2.02 eV, where ε is 7.3 + 14i across c and −3.8 + 7.3i along c.", "The remaining notes are on the crystal's structure and ground state.", "The crystal lies 50 meV per atom above another structure of this formula, one from OQMD in space group P4/mmm too but with its atoms arranged differently."]}, "run_times": {"this_property": ["r²SCAN single point with independent-particle optics (4 atoms, 968 k-points, 484-point k-mesh for the optics, 63 bands, k·p interpolation between the k-points): 28 s on 4 vCPUs (Intel Xeon)."]}}